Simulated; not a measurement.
{"formula": "LiTl2RuCl6", "space_group": "P-3m1", "property": "orbital make-up of the electronic states", "method": {"name": "r²SCAN+rVV10, with Löwdin's projections of the states", "program": "our DFT code", "known_error": "In our tests on 61 crystals, our DFT code and VASP agreed within 0.05 eV on a centre and 1 point on a share nine times in ten, but another choice of orbitals often changes a share by 10 to 60% of itself, and typically moves a centre by 0.1 eV, or by 0.3 for an early metal's d and 0.7 for a metal's p."}, "notes": ["Our DFT code projects the states on free atoms' orbitals, made orthogonal by Löwdin's method, and our own script averages over energy, so counts and shares are approximate.", "A shell's centre is the mean energy of the middle 80% of its filled states, over all its element's atoms, and its marks are the means around their 10% and 90% points. Its count includes its share of the bonds, so a formally empty shell has one too.", "Energies are from the valence-band top, and states are counted down to −12 eV, or −17 for Tl 6s, Tl 6p and Cl 3p. A shell may have gaps between its marks, so its centre is a mean and needn't be a level. Weight in a distant band can pull a mark far out, and the centre too.", "The shares of the highest filled and the lowest empty state are means over any states that are degenerate with them. Those within 0.3 eV can differ, since a flatter band nearby can outweigh that state.", "The rest of the states lies in shells that aren't named, such as most elements' outer s, or in no orbital, as between the atoms. Most metals' empty p shells aren't projected on, so their neighbours' counts and shares take in part of that weight.", "These states are calculated without spin–orbit coupling, which would split Tl 6p.", "The remaining notes are on the crystal's structure and ground state.", "Without a U, the gap in r²SCAN+rVV10 of a compound with moments on an open d shell can be several times too narrow.", "The magnetic orders were compared without spin–orbit coupling, which is strong on Ru, and can change which is lowest.", "r²SCAN+rVV10 can choose the wrong magnetic order, or give one to a crystal that really has none."], "caution": "The crystal's structure or ground state is in some doubt; see the notes after the results.", "structure": {"cell": {"a": 6.829, "c": 5.883}, "sites": [["Li", "1a", 0, 0, 0], ["Tl", "2d", "1/3", "2/3", 0.2857], ["Ru", "1b", 0, 0, 0.5], ["Cl", "6i", 0.1634, 0.8366, 0.7327]], "relaxed_in": "r²SCAN+rVV10", "starting_structure": "a calculated one, made by putting other elements into a structure from the Materials Project or the Crystallography Open Database and relaxing it with the learned potential PET-OMat"}, "values": {"filled_shells": {"Tl 6s": {"electrons_per_atom": 2.0, "centre_eV": -4.16, "lower_mark_eV": -5.8, "upper_mark_eV": -2.0}, "Tl 6p": {"electrons_per_atom": 0.7, "centre_eV": null, "lower_mark_eV": null, "upper_mark_eV": -1.6}, "Ru 4d": {"electrons_per_atom": 6.6, "centre_eV": -2.42, "lower_mark_eV": -5.1, "upper_mark_eV": -0.1}, "Cl 3p": {"electrons_per_atom": 5.4, "centre_eV": -3.32, "lower_mark_eV": -5.2, "upper_mark_eV": -1.8}}, "shares_within_0.3_eV_of_the_valence_band_top_percent": {"Ru 4d": 69, "Cl 3p": 28, "Tl 6p": 2, "Tl 6s": 1, "the rest": 1}, "shares_within_0.3_eV_of_the_conduction_band_bottom_percent": {"Ru 4d": 77, "Cl 3p": 19, "Tl 6p": 2, "Tl 6s": 1, "the rest": 1}, "shares_of_the_highest_filled_state_percent": {"Ru 4d": 65, "Cl 3p": 31, "Tl 6s": 2, "Tl 6p": 1, "the rest": 1}, "shares_of_the_lowest_empty_state_percent": {"Ru 4d": 78, "Cl 3p": 15, "Tl 6p": 5, "the rest": 2}}, "ground_state": {"method": "r²SCAN+rVV10", "program": "our DFT code", "energy_above_hull_meV_per_atom": 8, "magnetic_order": "antiferromagnetic"}, "notes_on_the_results": {"notes": ["Part of Tl 6p lies far down, among the s bands, which pull its lower mark down to −15.7 eV, and can pull its centre too, which comes out at −6.22 eV, so neither is given as a value.", "The remaining notes are on the crystal's structure and ground state.", "In its magnetic order, a distortion strains the crystal by up to 0.9% and shifts atoms by up to 0.02 Å, which is averaged out in the structure that is given."]}, "run_times": {"this_property": ["Our DFT code, r²SCAN+rVV10 single point with density of states (20 atoms, 5×5×5 k-mesh, 10×10×10 k-mesh for the density of states, spin-polarised): 6.1 min on 16 vCPUs (Intel Xeon)."]}}